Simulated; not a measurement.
{"formula": "Rb3P", "space_group": "P6_3/mmc", "property": "refractive index and optical absorption", "method": {"name": "r²SCAN+rVV10 by independent particles, moved to HSE06's gap, without excitons, local fields, phonons or spin–orbit coupling", "program": "dft", "known_error": "In our tests on 54 crystals with direct gaps over 1.2 eV, it missed the refractive index measured below the gap by 3% on average, while Abbe numbers were about a quarter too high, and absorption near the edge was often only half the measured."}, "caution": "The crystal's structure or ground state is in some doubt; see the notes after the results.", "structure": {"cell": {"a": 5.908, "c": 10.427}, "sites": [["Rb", "2b", 0, 0, 0.25], ["Rb", "4f", "1/3", "2/3", 0.5814], ["P", "2c", "1/3", "2/3", 0.25]], "relaxed_in": "r²SCAN+rVV10", "starting_structure": "a calculated one from the Alexandria database"}, "values": {"refractive_index_at_long_wavelengths": 2.56, "electronic_permittivity": 6.55, "refractive_index_at_589_nm": 2.12, "refractive_index_at_589_nm_by_polarisation": {"across c": 1.69, "along c": 2.83}, "birefringence_at_long_wavelengths": 0.188, "birefringence_at_589_nm": 1.135, "abbe_number": null, "onset_of_direct_absorption_at_1_per_μm_eV": 0.73, "onset_above_band_gap_eV": 0.24, "onset_of_direct_absorption_at_10_per_μm_eV": 1.75, "direct_absorption_at_589_nm_per_μm": 19, "efficiency_of_an_ideal_solar_cell_0.5_μm_thick_by_direct_absorption_percent": 12.4}, "ground_state": {"method": "r²SCAN+rVV10", "program": "dft", "energy_above_hull_meV_per_atom": 0, "magnetic_order": "none"}, "notes_on_the_results": {"notes": ["Every transition is moved up by 0.29 eV, which makes the least direct gap 0.68 eV, as in HSE06. The band gap in HSE06 is 0.49 eV, and without phonons nothing is absorbed between the two.", "The transition across r²SCAN+rVV10's least direct gap, at Γ, is weak: its Kane energy 2|p|²/m is 0.99 eV, as a mean over polarisations (0.00 across c and 3.0 along c). The first transition at that point whose mean Kane energy is 1 eV or more lies 0.30 eV higher.", "Some polarisation reaches 1 per μm at 0.69 eV, and at 0.98 eV all of them do, a spread of 0.30 eV. By axis, it is first reached at 0.98 eV across c and 0.69 eV along c.", "Up to 8 eV, the mean ε₂, smoothed by 0.1 eV, has 5 peaks, of which the lowest in energy and the most prominent are 6.3 at 1.9 eV, 5.0 at 2.8 eV, 5.5 at 3.4 eV and 6.3 at 4.0 eV.", "Light of 589 nm lies above the direct gap, so the index there is the real part of a complex one, which we haven't tested and which can change fast with the wavelength. The mean index doesn't rise from 656 nm to 486, where it is 3.00 and 2.47, so it has no Abbe number.", "Sunlight (AM1.5G) offers 66.8 mA/cm² above the band gap of 0.49 eV, of which a film 500 nm thick on a mirror, with no reflection at its front, absorbs 57.5 by direct transitions. With only the radiative loss of a perfect absorber with that gap, a film's efficiency would be 12.4%.", "The onsets share the error of HSE06's gap. In our tests on 27 semiconductors to which it gave under 1 eV, HSE06 missed the measured gap by 0.2 eV on average.", "The remaining notes are on the crystal's structure and ground state.", "In r²SCAN+rVV10, a gap as narrow as this crystal's is often half the real one, or less."]}, "run_times": {"this_property": ["HSE06 single point with band energies, 2 runs (8 atoms, 75 k-points): 19 s (bands at 5 k-points) and 22 s (bands at 3 k-points) on 16 vCPUs (Intel Xeon).", "r²SCAN+rVV10 single point with independent-particle optics (8 atoms, 144 k-points, 86 bands, k·p interpolation between the k-points): 26 s on 4 vCPUs (AMD EPYC).", "r²SCAN+rVV10 single point with independent-particle optics (8 atoms, 144 k-points, 1 k-point for the optics, 12 empty bands): 13 s on 4 vCPUs (AMD EPYC).", "Together these used 14 vCPU-minutes."]}}